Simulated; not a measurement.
{"material": "amorphous Ta₀.₆Nb₀.₄O₁.₅₂N₀.₆₅ on GaN", "family": "amorphous insulators on GaN and silicon carbide", "design": {"channel": "GaN", "host": "Ta", "guest": "Nb", "share": 0.4, "nitrogen": 0.3}, "what": "one cell of amorphous Ta₀.₆Nb₀.₄O₁.₅₂N₀.₆₅", "formula": "Nb12Ta18N20O45", "method": "Quenched from the melt with the learned potential PET-MAD, which also gave the vibrations, and relaxed with its cell in r²SCAN (our DFT code). The gap with vibrations is from one snapshot, so its difference from the gap at rest is noisy. A gap is at Γ. It passes over one filled level for every 20 anions, and up to as many empty ones that are spread over fewer than ten atoms. The optical permittivity is from r²SCAN in VASP.", "check_against_measurements": {"summary": "Barriers for holes were compared with 18 photoemission values from three groups, mostly of simple oxides on GaN. A change of insulator within one group's values was 0.63 eV off, against 1.03 eV for predicting no change, but among the metal oxides alone it was hardly better than predicting no change. Barriers for electrons failed the same check (1.6 eV off, no better than no change), and oxynitrides, the interface's own dipole and the other properties are unchecked.", "properties": {"barrier for holes": {"bar": "missed, with an error in a change of 0.63 eV, where 0.5 was allowed and predicting no change gives 1.03", "least_change_taken_as_resolved": "0.65 eV"}}, "failed": {"barrier for electrons": "an error in a change of 1.63 eV, against a bar of 0.50 and 1.60 for predicting no change"}}, "known_limit": "Against 12 measured cases on GaN and SiC, ten of this method's conduction edges were within about 0.8 eV, as often high as low. MgO's was about 3 eV too low, and that of an oxide of Al and Ti 1.5 eV too high. So a change in the barrier for electrons between insulators was no better than predicting none.", "caveats": ["By our own rule, a cell is partly crystallised if its cations' strongest Bragg peak is over half a perfect crystal's. Glassy ones have 0.15 to 0.4 of it, and some lie between.", "The hybrid's gaps of these glasses can miss those of real films by about 2 eV either way. Silica's is 9.9 eV against a measured 8.9 (Afanas'ev and Stesmans, 2000), and MgO's barriers on GaN are 2.3 eV for holes and 0.1 for electrons, against a measured 1.2 and 2.8 (Supardan and colleagues, 2019)."], "quench_ps": 13.8, "partly_crystallised": false, "density_g_cm3": 6.575, "optical_permittivity_zz": 5.73, "gap_ev": {"r2scan": 2.686, "hse06": 3.509, "dielectric_dependent_pbe0": 3.677, "dielectric_dependent_pbe0_with_vibrations": 3.458}, "cations": {"Nb": {"anions_around": 5.5, "median_bond_angstrom": 1.991}, "Ta": {"anions_around": 5.5, "median_bond_angstrom": 1.985}}, "largest_force_left_ev_angstrom": 0.041, "structure_from_learned_potential": {"lattice_angstrom": [[11.112, 0.0, 0.0], [0.0, 11.112, 0.0], [0.0, 0.0, 11.112]], "sites_fractional": [["O", 0.4333, 0.9038, 0.9645], ["Nb", 0.875, 0.7866, 0.725], ["O", 0.5649, 0.088, 0.0765], ["O", 0.9471, 0.4206, 0.7541], ["Ta", 0.7644, 0.9713, 0.911], ["O", 0.8467, 0.6354, 0.1024], ["N", 0.5787, 0.3628, 0.6896], ["O", 0.2315, 0.9139, 0.1706], ["Nb", 0.59, 0.9548, 0.1809], ["O", 0.3379, 0.5922, 0.1024], ["Ta", 0.1581, 0.0198, 0.0608], ["Ta", 0.9323, 0.2231, 0.0529], ["Ta", 0.0237, 0.5653, 0.6644], ["N", 0.3405, 0.8279, 0.6857], ["N", 0.6216, 0.8824, 0.6012], ["Ta", 0.8699, 0.1644, 0.375], ["O", 0.2262, 0.0603, 0.3652], ["Nb", 0.7634, 0.4368, 0.7214], ["O", 0.7019, 0.7203, 0.4241], ["O", 0.2675, 0.7164, 0.9063], ["O", 0.3793, 0.7504, 0.3046], ["N", 0.6577, 0.3675, 0.1511], ["N", 0.1805, 0.8134, 0.4351], ["O", 0.8189, 0.0422, 0.478], ["Nb", 0.7303, 0.8874, 0.4727], ["N", 0.7145, 0.4611, 0.8811], ["Ta", 0.2155, 0.3041, 0.1631], ["Ta", 0.7999, 0.5922, 0.4731], ["Nb", 0.4736, 0.9593, 0.6288], ["N", 0.5241, 0.2731, 0.4044], ["O", 0.618, 0.018, 0.8526], ["O", 0.8713, 0.1549, 0.2063], ["O", 0.8685, 0.8268, 0.56], ["Nb", 0.4653, 0.6419, 0.1911], ["Nb", 0.1426, 0.1231, 0.5153], ["O", 0.5956, 0.5968, 0.082], ["Ta", 0.2547, 0.3969, 0.5055], ["N", 0.8959, 0.3948, 0.0638], ["N", 0.1014, 0.1755, 0.1292], ["Ta", 0.1813, 0.8098, 0.6152], ["O", 0.5542, 0.119, 0.6115], ["O", 0.1148, 0.4115, 0.5965], ["O", 0.7531, 0.2825, 0.409], ["O", 0.8671, 0.8481, 0.3019], ["O", 0.786, 0.2749, 0.6505], ["Ta", 0.4211, 0.3725, 0.7709], ["O", 0.3701, 0.4463, 0.6138], ["O", 0.7012, 0.4742, 0.544], ["N", 0.0405, 0.7391, 0.7285], ["O", 0.4038, 0.5063, 0.8676], ["O", 0.3084, 0.098, 0.0095], ["Ta", 0.0483, 0.0468, 0.7741], ["O", 0.3706, 0.2288, 0.1877], ["Ta", 0.4647, 0.0914, 0.9365], ["Nb", 0.6364, 0.3957, 0.3098], ["N", 0.9779, 0.5863, 0.4832], ["O", 0.3965, 0.9572, 0.4844], ["O", 0.1749, 0.6333, 0.5857], ["O", 0.8169, 0.1277, 0.9737], ["N", 0.2898, 0.2209, 0.5217], ["O", 0.5365, 0.8029, 0.1603], ["O", 0.3955, 0.0311, 0.7789], ["O", 0.0934, 0.4201, 0.2171], ["Nb", 0.8807, 0.8204, 0.1469], ["Ta", 0.0939, 0.3132, 0.7834], ["N", 0.1162, 0.9742, 0.6235], ["Nb", 0.6328, 0.2589, 0.5702], ["Nb", 0.3845, 0.1849, 0.3553], ["Ta", 0.1207, 0.6498, 0.3996], ["N", 0.0695, 0.1929, 0.669], ["Ta", 0.9945, 0.5302, 0.1343], ["O", 0.7732, 0.7966, 0.8645], ["O", 0.2389, 0.5335, 0.3891], ["O", 0.0053, 0.9217, 0.0843], ["Ta", 0.312, 0.8743, 0.8558], ["O", 0.657, 0.9678, 0.3322], ["O", 0.2652, 0.3249, 0.3358], ["Ta", 0.7273, 0.4927, 0.0468], ["N", 0.0378, 0.1982, 0.9021], ["O", 0.4354, 0.0157, 0.2711], ["N", 0.8407, 0.6068, 0.6737], ["O", 0.2361, 0.3888, 0.0196], ["N", 0.1606, 0.9596, 0.8892], ["N", 0.8931, 0.9732, 0.7838], ["Nb", 0.2486, 0.5524, 0.9391], ["N", 0.7484, 0.9097, 0.0855], ["N", 0.0237, 0.2029, 0.4243], ["Ta", 0.3056, 0.9025, 0.3284], ["O", 0.1502, 0.5056, 0.8053], ["O", 0.7806, 0.5061, 0.3254], ["O", 0.5165, 0.523, 0.3022], ["O", 0.4784, 0.2503, 0.8841], ["O", 0.0891, 0.5871, 0.0163], ["O", 0.2673, 0.2962, 0.779], ["O", 0.0387, 0.6632, 0.2484]]}, "structure_after_r2scan": {"lattice_angstrom": [[11.062, -0.22, 0.0], [-0.22, 11.032, 0.054], [0.0, 0.054, 11.121]], "sites_fractional": [["O", 0.4406, 0.9038, 0.9768], ["Nb", 0.875, 0.7874, 0.7224], ["O", 0.5737, 0.0946, 0.0764], ["O", 0.9471, 0.4131, 0.7543], ["Ta", 0.7612, 0.9653, 0.9068], ["O", 0.8454, 0.633, 0.0949], ["N", 0.5763, 0.3609, 0.6852], ["O", 0.2197, 0.9277, 0.1749], ["Nb", 0.591, 0.9615, 0.1848], ["O", 0.3404, 0.5769, 0.1034], ["Ta", 0.1535, 0.0267, 0.0565], ["Ta", 0.9307, 0.2205, 0.0539], ["Ta", 0.0244, 0.5623, 0.6657], ["N", 0.3378, 0.8262, 0.7004], ["N", 0.6236, 0.8818, 0.6001], ["Ta", 0.865, 0.1508, 0.373], ["O", 0.241, 0.0628, 0.3773], ["Nb", 0.7592, 0.4301, 0.7216], ["O", 0.6877, 0.7185, 0.4172], ["O", 0.2656, 0.7206, 0.9179], ["O", 0.3579, 0.7476, 0.2828], ["N", 0.6592, 0.3736, 0.1599], ["N", 0.1754, 0.8182, 0.4362], ["O", 0.8366, 0.0247, 0.4858], ["Nb", 0.7244, 0.8826, 0.4647], ["N", 0.7116, 0.4518, 0.881], ["Ta", 0.212, 0.3114, 0.166], ["Ta", 0.8015, 0.6074, 0.4842], ["Nb", 0.4733, 0.9501, 0.629], ["N", 0.5267, 0.2806, 0.4058], ["O", 0.6187, 0.0195, 0.8485], ["O", 0.8674, 0.1492, 0.2026], ["O", 0.8558, 0.795, 0.5484], ["Nb", 0.4685, 0.6387, 0.1921], ["Nb", 0.1389, 0.1293, 0.5143], ["O", 0.5912, 0.5962, 0.0738], ["Ta", 0.2594, 0.4117, 0.5071], ["N", 0.8923, 0.3903, 0.0638], ["N", 0.0989, 0.1785, 0.1306], ["Ta", 0.183, 0.8109, 0.6187], ["O", 0.5401, 0.1147, 0.6004], ["O", 0.1169, 0.4142, 0.5952], ["O", 0.7561, 0.2724, 0.4077], ["O", 0.8621, 0.8469, 0.296], ["O", 0.7813, 0.2699, 0.6481], ["Ta", 0.4224, 0.3797, 0.772], ["O", 0.3761, 0.4603, 0.617], ["O", 0.7038, 0.4729, 0.5387], ["N", 0.0407, 0.739, 0.7262], ["O", 0.4046, 0.5132, 0.8686], ["O", 0.3124, 0.0922, 0.0038], ["Ta", 0.0505, 0.0442, 0.7719], ["O", 0.3606, 0.2267, 0.1877], ["Ta", 0.473, 0.0967, 0.9364], ["Nb", 0.6501, 0.4053, 0.3176], ["N", 0.9789, 0.5873, 0.4882], ["O", 0.3988, 0.9279, 0.4847], ["O", 0.179, 0.6366, 0.5857], ["O", 0.8196, 0.1222, 0.9663], ["N", 0.2864, 0.2341, 0.5219], ["O", 0.5541, 0.7984, 0.1898], ["O", 0.3995, 0.0307, 0.7831], ["O", 0.0913, 0.423, 0.2235], ["Nb", 0.8758, 0.8182, 0.1416], ["Ta", 0.0951, 0.3139, 0.7859], ["N", 0.119, 0.9757, 0.622], ["Nb", 0.6282, 0.2571, 0.5659], ["Nb", 0.3791, 0.1977, 0.3578], ["Ta", 0.1191, 0.6534, 0.3977], ["N", 0.0718, 0.1936, 0.6686], ["Ta", 0.9911, 0.5278, 0.139], ["O", 0.7703, 0.7884, 0.8586], ["O", 0.2411, 0.5447, 0.3888], ["O", 0.9998, 0.9245, 0.0762], ["Ta", 0.3142, 0.8827, 0.8674], ["O", 0.6749, 0.9916, 0.3271], ["O", 0.2758, 0.3416, 0.3353], ["Ta", 0.7229, 0.4953, 0.0437], ["N", 0.0424, 0.1904, 0.902], ["O", 0.4417, 0.0091, 0.2719], ["N", 0.8403, 0.5989, 0.6791], ["O", 0.2276, 0.3841, 0.015], ["N", 0.156, 0.9562, 0.8874], ["N", 0.8918, 0.9665, 0.7758], ["Nb", 0.2509, 0.5547, 0.9431], ["N", 0.7446, 0.9056, 0.0784], ["N", 0.0226, 0.1991, 0.4136], ["Ta", 0.303, 0.8999, 0.3262], ["O", 0.1512, 0.5059, 0.8058], ["O", 0.7921, 0.5191, 0.3307], ["O", 0.5213, 0.5275, 0.3046], ["O", 0.4816, 0.2583, 0.8875], ["O", 0.0891, 0.5821, 0.0203], ["O", 0.2702, 0.2981, 0.7767], ["O", 0.0329, 0.6654, 0.249]]}, "run_times": ["r²SCAN and HSE06 on the channel's crystal in our DFT code (4 atoms): 11 s on 16 vCPUs (Intel Xeon).", "melt, quench and vibrations of the glass with PET-MAD, 6 runs (95 atoms): 1,783 to 2,959 s each on 4 vCPUs (AMD EPYC).", "r²SCAN relaxation of the glass in our DFT code, 6 runs (95 atoms): 259 to 1,347 s each on 16 vCPUs (Intel Xeon).", "levels of the glass in our DFT code, once with HSE06 and twice with dielectric-dependent PBE0, 6 runs (95 atoms): 275 to 413 s each on 16 vCPUs (Intel Xeon).", "melt and quench of the insulator on the channel with PET-MAD, 10 runs (287 atoms): 957 to 2,280 s each on 16 vCPUs (AMD EPYC, Intel Xeon).", "r²SCAN relaxation of the stack in our DFT code, 10 runs (377 atoms): 342 to 1,362 s each on 16 vCPUs (Intel Xeon)."]}